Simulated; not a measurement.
{"material": "amorphous Ba₂Nb₂O₇ on GaN", "family": "amorphous insulators on GaN and silicon carbide", "design": {"channel": "GaN", "host": "Ba", "guest": "Nb", "share": 0.5, "nitrogen": 0}, "what": "one periodic stack of amorphous Ba₂Nb₂O₇ and GaN(0001), with two interfaces", "formula": "Ba18Ga120Nb18H18N120O72", "method": "Quenched from the melt with the learned potential PET-MAD, and partly relaxed in r²SCAN with the channel's inner planes held. The barriers use this stack's line-up, HSE06 edges for the channel, and dielectric-dependent PBE0 edges for the vibrating glass. The channel is two mirrored halves, whose backs are capped with hydrogen and face each other across a gap.", "check_against_measurements": {"summary": "Barriers for holes were compared with 18 photoemission values from three groups, mostly of simple oxides on GaN. A change of insulator within one group's values was 0.63 eV off, against 1.03 eV for predicting no change, but among the metal oxides alone it was hardly better than predicting no change. Barriers for electrons failed the same check (1.6 eV off, no better than no change), and oxynitrides, the interface's own dipole and the other properties are unchecked.", "properties": {"barrier for holes": {"bar": "missed, with an error in a change of 0.63 eV, where 0.5 was allowed and predicting no change gives 1.03", "least_change_taken_as_resolved": "0.65 eV"}}, "failed": {"barrier for electrons": "an error in a change of 1.63 eV, against a bar of 0.50 and 1.60 for predicting no change"}}, "known_limit": "Against 12 measured cases on GaN and SiC, ten of this method's conduction edges were within about 0.8 eV, as often high as low. MgO's was about 3 eV too low, and that of an oxide of Al and Ti 1.5 eV too high. So a change in the barrier for electrons between insulators was no better than predicting none.", "caveats": ["By our own rule, a cell is partly crystallised if its cations' strongest Bragg peak is over half a perfect crystal's. Glassy ones have 0.15 to 0.4 of it, and some lie between.", "The hybrid's gaps of these glasses can miss those of real films by about 2 eV either way. Silica's is 9.9 eV against a measured 8.9 (Afanas'ev and Stesmans, 2000), and MgO's barriers on GaN are 2.3 eV for holes and 0.1 for electrons, against a measured 1.2 and 2.8 (Supardan and colleagues, 2019)."], "quench_ps": 13.8, "partly_crystallised": false, "strongest_bragg_peak_of_the_cations": 0.27, "barriers_ev": {"electrons": 1.452, "holes": 1.385}, "r2scan_gap_at_one_k_point_ev": 2.181, "largest_force_left_ev_angstrom": 0.169, "structure_from_learned_potential": {"lattice_angstrom": [[9.567, 5.524, 0.0], [-9.567, 5.524, 0.0], [0.0, 0.0, 50.189]], "sites_fractional": [["Ga", 0.0021, 0.5003, 0.5585], ["Ga", 0.1644, 0.8315, 0.5603], ["Ga", 0.9951, 0.9965, 0.5626], ["Ga", 0.1709, 0.3343, 0.5588], ["Ga", 0.3297, 0.6664, 0.5586], ["Ga", 0.3341, 0.169, 0.5636], ["Ga", 0.4959, 0.5021, 0.5616], ["Ga", 0.6688, 0.8366, 0.5505], ["Ga", 0.5009, 0.0017, 0.5578], ["Ga", 0.6677, 0.3356, 0.5591], ["Ga", 0.8352, 0.6675, 0.5594], ["Ga", 0.8394, 0.1729, 0.5559], ["N", 0.1669, 0.6685, 0.5456], ["N", 0.3327, 0.0001, 0.5476], ["N", 0.1643, 0.1625, 0.5479], ["N", 0.3351, 0.5033, 0.5457], ["N", 0.4983, 0.8326, 0.5459], ["N", 0.5004, 0.3376, 0.5478], ["N", 0.6672, 0.6668, 0.5471], ["N", 0.8348, 0.0035, 0.5449], ["N", 0.6672, 0.1685, 0.5453], ["N", 0.8337, 0.5007, 0.5461], ["N", 0.999, 0.8343, 0.5468], ["N", 0.007, 0.3382, 0.5453], ["Ga", 0.1664, 0.6673, 0.5073], ["Ga", 0.3321, 0.0005, 0.5083], ["Ga", 0.1667, 0.1655, 0.5087], ["Ga", 0.3337, 0.5002, 0.5074], ["Ga", 0.4973, 0.833, 0.5062], ["Ga", 0.4991, 0.3331, 0.5085], ["Ga", 0.6664, 0.6633, 0.5069], ["Ga", 0.8366, 0.0025, 0.5061], ["Ga", 0.6665, 0.1674, 0.5069], ["Ga", 0.8333, 0.4997, 0.5074], ["Ga", 0.0002, 0.834, 0.5081], ["Ga", 0.0024, 0.3353, 0.5068], ["N", 0.0, 0.5, 0.4945], ["N", 0.1667, 0.8333, 0.4945], ["N", 0.0, 0.0, 0.4945], ["N", 0.1667, 0.3333, 0.4945], ["N", 0.3333, 0.6667, 0.4945], ["N", 0.3333, 0.1667, 0.4945], ["N", 0.5, 0.5, 0.4945], ["N", 0.6667, 0.8333, 0.4945], ["N", 0.5, 0.0, 0.4945], ["N", 0.6667, 0.3333, 0.4945], ["N", 0.8333, 0.6667, 0.4945], ["N", 0.8333, 0.1667, 0.4945], ["Ga", 0.0, 0.5, 0.4555], ["Ga", 0.1667, 0.8333, 0.4555], ["Ga", 0.0, 0.0, 0.4555], ["Ga", 0.1667, 0.3333, 0.4555], ["Ga", 0.3333, 0.6667, 0.4555], ["Ga", 0.3333, 0.1667, 0.4555], ["Ga", 0.5, 0.5, 0.4555], ["Ga", 0.6667, 0.8333, 0.4555], ["Ga", 0.5, 0.0, 0.4555], ["Ga", 0.6667, 0.3333, 0.4555], ["Ga", 0.8333, 0.6667, 0.4555], ["Ga", 0.8333, 0.1667, 0.4555], ["N", 0.1667, 0.6667, 0.4428], ["N", 0.3333, 1.0, 0.4428], ["N", 0.1667, 0.1667, 0.4428], ["N", 0.3333, 0.5, 0.4428], ["N", 0.5, 0.8333, 0.4428], ["N", 0.5, 0.3333, 0.4428], ["N", 0.6667, 0.6667, 0.4428], ["N", 0.8333, 1.0, 0.4428], ["N", 0.6667, 0.1667, 0.4428], ["N", 0.8333, 0.5, 0.4428], ["N", 0.0, 0.8333, 0.4428], ["N", 1.0, 0.3333, 0.4428], ["Ga", 0.1667, 0.6667, 0.4038], ["Ga", 0.3333, 1.0, 0.4038], ["Ga", 0.1667, 0.1667, 0.4038], ["Ga", 0.3333, 0.5, 0.4038], ["Ga", 0.5, 0.8333, 0.4038], ["Ga", 0.5, 0.3333, 0.4038], ["Ga", 0.6667, 0.6667, 0.4038], ["Ga", 0.8333, 1.0, 0.4038], ["Ga", 0.6667, 0.1667, 0.4038], ["Ga", 0.8333, 0.5, 0.4038], ["Ga", 0.0, 0.8333, 0.4038], ["Ga", 1.0, 0.3333, 0.4038], ["N", 0.0, 0.5, 0.391], ["N", 0.1667, 0.8333, 0.391], ["N", 0.0, 0.0, 0.391], ["N", 0.1667, 0.3333, 0.391], ["N", 0.3333, 0.6667, 0.391], ["N", 0.3333, 0.1667, 0.391], ["N", 0.5, 0.5, 0.391], ["N", 0.6667, 0.8333, 0.391], ["N", 0.5, 0.0, 0.391], ["N", 0.6667, 0.3333, 0.391], ["N", 0.8333, 0.6667, 0.391], ["N", 0.8333, 0.1667, 0.391], ["Ga", 0.0, 0.5, 0.352], ["Ga", 0.1667, 0.8333, 0.352], ["Ga", 0.0, 0.0, 0.352], ["Ga", 0.1667, 0.3333, 0.352], ["Ga", 0.3333, 0.6667, 0.352], ["Ga", 0.3333, 0.1667, 0.352], ["Ga", 0.5, 0.5, 0.352], ["Ga", 0.6667, 0.8333, 0.352], ["Ga", 0.5, 0.0, 0.352], ["Ga", 0.6667, 0.3333, 0.352], ["Ga", 0.8333, 0.6667, 0.352], ["Ga", 0.8333, 0.1667, 0.352], ["N", 0.1667, 0.6667, 0.3393], ["N", 0.3333, 1.0, 0.3393], ["N", 0.1667, 0.1667, 0.3393], ["N", 0.3333, 0.5, 0.3393], ["N", 0.5, 0.8333, 0.3393], ["N", 0.5, 0.3333, 0.3393], ["N", 0.6667, 0.6667, 0.3393], ["N", 0.8333, 1.0, 0.3393], ["N", 0.6667, 0.1667, 0.3393], ["N", 0.8333, 0.5, 0.3393], ["N", 0.0, 0.8333, 0.3393], ["N", 1.0, 0.3333, 0.3393], ["H", 0.3333, 1.0, 0.319], ["H", 0.1667, 0.1667, 0.319], ["H", 0.3333, 0.5, 0.319], ["H", 0.5, 0.8333, 0.319], ["H", 0.6667, 0.6667, 0.319], ["H", 0.6667, 0.1667, 0.319], ["H", 0.8333, 0.5, 0.319], ["H", 0.0, 0.8333, 0.319], ["H", 1.0, 0.3333, 0.319], ["Ga", 0.003, 0.5021, 0.0003], ["Ga", 0.1689, 0.8369, 0.002], ["Ga", 0.9992, 0.0074, 0.0], ["Ga", 0.1713, 0.3332, 0.9972], ["Ga", 0.3399, 0.6737, 0.9981], ["Ga", 0.3342, 0.1671, 0.0018], ["Ga", 0.5067, 0.4998, 0.9962], ["Ga", 0.6654, 0.8359, 0.9984], ["Ga", 0.4967, 0.001, 0.0025], ["Ga", 0.6809, 0.3287, 0.0029], ["Ga", 0.8344, 0.6708, 0.9995], ["Ga", 0.822, 0.1795, 0.002], ["N", 0.1704, 0.6684, 0.0126], ["N", 0.3313, 0.0002, 0.0142], ["N", 0.1678, 0.1699, 0.0133], ["N", 0.3377, 0.5021, 0.0103], ["N", 0.5022, 0.8358, 0.0133], ["N", 0.5087, 0.3335, 0.0115], ["N", 0.669, 0.6705, 0.0113], ["N", 0.8305, 0.0083, 0.0111], ["N", 0.6564, 0.1583, 0.0175], ["N", 0.8389, 0.5074, 0.0129], ["N", 0.9995, 0.8384, 0.0123], ["N", 0.0038, 0.3357, 0.0117], ["Ga", 0.1682, 0.6667, 0.0516], ["Ga", 0.3335, 0.0003, 0.0526], ["Ga", 0.1665, 0.1675, 0.0518], ["Ga", 0.3342, 0.5003, 0.0501], ["Ga", 0.5004, 0.8332, 0.0517], ["Ga", 0.5013, 0.3341, 0.0511], ["Ga", 0.6663, 0.6668, 0.0508], ["Ga", 0.8322, 0.0005, 0.051], ["Ga", 0.6654, 0.1653, 0.0545], ["Ga", 0.8347, 0.5018, 0.052], ["Ga", 0.9996, 0.834, 0.0516], ["Ga", 0.0018, 0.3339, 0.0513], ["N", 0.0, 0.5, 0.0645], ["N", 0.1667, 0.8333, 0.0645], ["N", 0.0, 0.0, 0.0645], ["N", 0.1667, 0.3333, 0.0645], ["N", 0.3333, 0.6667, 0.0645], ["N", 0.3333, 0.1667, 0.0645], ["N", 0.5, 0.5, 0.0645], ["N", 0.6667, 0.8333, 0.0645], ["N", 0.5, 0.0, 0.0645], ["N", 0.6667, 0.3333, 0.0645], ["N", 0.8333, 0.6667, 0.0645], ["N", 0.8333, 0.1667, 0.0645], ["Ga", 0.0, 0.5, 0.1035], ["Ga", 0.1667, 0.8333, 0.1035], ["Ga", 0.0, 0.0, 0.1035], ["Ga", 0.1667, 0.3333, 0.1035], ["Ga", 0.3333, 0.6667, 0.1035], ["Ga", 0.3333, 0.1667, 0.1035], ["Ga", 0.5, 0.5, 0.1035], ["Ga", 0.6667, 0.8333, 0.1035], ["Ga", 0.5, 0.0, 0.1035], ["Ga", 0.6667, 0.3333, 0.1035], ["Ga", 0.8333, 0.6667, 0.1035], ["Ga", 0.8333, 0.1667, 0.1035], ["N", 0.1667, 0.6667, 0.1163], ["N", 0.3333, 1.0, 0.1163], ["N", 0.1667, 0.1667, 0.1163], ["N", 0.3333, 0.5, 0.1163], ["N", 0.5, 0.8333, 0.1163], ["N", 0.5, 0.3333, 0.1163], ["N", 0.6667, 0.6667, 0.1163], ["N", 0.8333, 1.0, 0.1163], ["N", 0.6667, 0.1667, 0.1163], ["N", 0.8333, 0.5, 0.1163], ["N", 0.0, 0.8333, 0.1163], ["N", 1.0, 0.3333, 0.1163], ["Ga", 0.1667, 0.6667, 0.1552], ["Ga", 0.3333, 1.0, 0.1552], ["Ga", 0.1667, 0.1667, 0.1552], ["Ga", 0.3333, 0.5, 0.1552], ["Ga", 0.5, 0.8333, 0.1552], ["Ga", 0.5, 0.3333, 0.1552], ["Ga", 0.6667, 0.6667, 0.1552], ["Ga", 0.8333, 1.0, 0.1552], ["Ga", 0.6667, 0.1667, 0.1552], ["Ga", 0.8333, 0.5, 0.1552], ["Ga", 0.0, 0.8333, 0.1552], ["Ga", 1.0, 0.3333, 0.1552], ["N", 0.0, 0.5, 0.168], ["N", 0.1667, 0.8333, 0.168], ["N", 0.0, 0.0, 0.168], ["N", 0.1667, 0.3333, 0.168], ["N", 0.3333, 0.6667, 0.168], ["N", 0.3333, 0.1667, 0.168], ["N", 0.5, 0.5, 0.168], ["N", 0.6667, 0.8333, 0.168], ["N", 0.5, 0.0, 0.168], ["N", 0.6667, 0.3333, 0.168], ["N", 0.8333, 0.6667, 0.168], ["N", 0.8333, 0.1667, 0.168], ["Ga", 0.0, 0.5, 0.207], ["Ga", 0.1667, 0.8333, 0.207], ["Ga", 0.0, 0.0, 0.207], ["Ga", 0.1667, 0.3333, 0.207], ["Ga", 0.3333, 0.6667, 0.207], ["Ga", 0.3333, 0.1667, 0.207], ["Ga", 0.5, 0.5, 0.207], ["Ga", 0.6667, 0.8333, 0.207], ["Ga", 0.5, 0.0, 0.207], ["Ga", 0.6667, 0.3333, 0.207], ["Ga", 0.8333, 0.6667, 0.207], ["Ga", 0.8333, 0.1667, 0.207], ["N", 0.1667, 0.6667, 0.2197], ["N", 0.3333, 1.0, 0.2197], ["N", 0.1667, 0.1667, 0.2197], ["N", 0.3333, 0.5, 0.2197], ["N", 0.5, 0.8333, 0.2197], ["N", 0.5, 0.3333, 0.2197], ["N", 0.6667, 0.6667, 0.2197], ["N", 0.8333, 1.0, 0.2197], ["N", 0.6667, 0.1667, 0.2197], ["N", 0.8333, 0.5, 0.2197], ["N", 0.0, 0.8333, 0.2197], ["N", 1.0, 0.3333, 0.2197], ["H", 0.3333, 1.0, 0.2401], ["H", 0.1667, 0.1667, 0.2401], ["H", 0.3333, 0.5, 0.2401], ["H", 0.5, 0.8333, 0.2401], ["H", 0.6667, 0.6667, 0.2401], ["H", 0.6667, 0.1667, 0.2401], ["H", 0.8333, 0.5, 0.2401], ["H", 0.0, 0.8333, 0.2401], ["H", 1.0, 0.3333, 0.2401], ["Ba", 0.5249, 0.1608, 0.7387], ["O", 0.6797, 0.3166, 0.5957], ["O", 0.6383, 0.6516, 0.794], ["O", 0.9297, 0.6366, 0.7029], ["O", 0.2496, 0.3848, 0.8838], ["Ba", 0.5644, 0.4026, 0.6321], ["O", 0.5153, 0.4166, 0.8752], ["O", 0.0275, 0.5335, 0.9623], ["O", 0.1673, 0.8293, 0.9645], ["Nb", 0.6894, 0.1577, 0.61], ["O", 0.9581, 0.2033, 0.7864], ["O", 0.7334, 0.6569, 0.6581], ["O", 0.9489, 0.8993, 0.6811], ["O", 0.8649, 0.6776, 0.961], ["Nb", 0.9109, 0.7263, 0.6713], ["O", 0.3752, 0.7213, 0.9626], ["O", 0.3073, 0.2168, 0.66], ["O", 0.2264, 0.5936, 0.8219], ["O", 0.5959, 0.1781, 0.6427], ["O", 0.4064, 0.1602, 0.7978], ["O", 0.5881, 0.8786, 0.669], ["O", 0.2018, 0.3598, 0.595], ["O", 0.755, 0.0755, 0.636], ["Ba", 0.2614, 0.8808, 0.8829], ["O", 0.1168, 0.3219, 0.8397], ["O", 0.8149, 0.4121, 0.9095], ["O", 0.0449, 0.1552, 0.9113], ["O", 0.8801, 0.0545, 0.8651], ["Nb", 0.8698, 0.58, 0.7412], ["Ba", 0.5165, 0.5229, 0.7396], ["Nb", 0.4583, 0.6844, 0.6822], ["Nb", 0.2489, 0.5139, 0.8535], ["O", 0.5041, 0.0261, 0.9654], ["Ba", 0.9287, 0.2747, 0.9384], ["O", 0.561, 0.0001, 0.7858], ["Nb", 0.9623, 0.5017, 0.8854], ["O", 0.1656, 0.3121, 0.9606], ["O", 0.1723, 0.4546, 0.6419], ["Ba", 0.9855, 0.457, 0.7979], ["O", 0.6913, 0.435, 0.7363], ["Ba", 0.3615, 0.5268, 0.9307], ["O", 0.9366, 0.9712, 0.5966], ["Ba", 0.3018, 0.9958, 0.6322], ["O", 0.1312, 0.9748, 0.9212], ["O", 0.8559, 0.2001, 0.592], ["Ba", 0.486, 0.7738, 0.8108], ["O", 0.4972, 0.0581, 0.6925], ["Ba", 0.0292, 0.4531, 0.6868], ["O", 0.7973, 0.1843, 0.6877], ["Ba", 0.8379, 0.889, 0.9231], ["Nb", 0.3578, 0.2612, 0.8843], ["O", 0.4322, 0.1433, 0.8908], ["O", 0.1741, 0.5959, 0.8783], ["O", 0.3483, 0.2489, 0.7232], ["O", 0.4341, 0.8448, 0.9125], ["Ba", 0.6652, 0.1232, 0.877], ["Nb", 0.3101, 0.5259, 0.6165], ["Nb", 0.0248, 0.6847, 0.9471], ["Nb", 0.815, 0.7768, 0.78], ["O", 0.3079, 0.1416, 0.9656], ["O", 0.7322, 0.2455, 0.7936], ["Ba", 0.0392, 0.1708, 0.6301], ["Nb", 0.541, 0.1298, 0.8129], ["O", 0.7607, 0.9203, 0.7725], ["O", 0.3977, 0.4808, 0.6926], ["O", 0.7605, 0.1406, 0.7416], ["O", 0.9864, 0.5105, 0.7452], ["O", 0.773, 0.2853, 0.9747], ["O", 0.0348, 0.6784, 0.9094], ["Nb", 0.2795, 0.2835, 0.6919], ["O", 0.9608, 0.3245, 0.8825], ["O", 0.6548, 0.8389, 0.9613], ["O", 0.6278, 0.2662, 0.839], ["O", 0.4786, 0.9801, 0.8381], ["O", 0.8256, 0.6449, 0.5969], ["O", 0.1379, 0.8041, 0.5963], ["O", 0.4548, 0.6163, 0.6445], ["Nb", 0.17, 0.1266, 0.9417], ["O", 0.9547, 0.8821, 0.8032], ["Nb", 0.0483, 0.2027, 0.8738], ["O", 0.3468, 0.1734, 0.599], ["Ba", 0.6981, 0.8069, 0.6223], ["O", 0.4379, 0.605, 0.8506], ["O", 0.4902, 0.5353, 0.5974], ["Nb", 0.9759, 0.6424, 0.6145], ["O", 0.903, 0.5384, 0.8549], ["O", 0.3221, 0.6709, 0.5958], ["O", 0.0039, 0.5155, 0.595], ["O", 0.0521, 0.796, 0.644], ["Ba", 0.6678, 0.5115, 0.8351], ["Ba", 0.5713, 0.3021, 0.9404], ["O", 0.3355, 0.2793, 0.9214], ["Nb", 0.6364, 0.075, 0.6706], ["O", 0.7013, 0.0322, 0.9257], ["Ba", 0.1392, 0.1359, 0.8077], ["O", 0.8987, 0.538, 0.646], ["O", 0.9996, 0.0221, 0.9631], ["O", 0.0983, 0.2425, 0.6939], ["O", 0.2966, 0.6737, 0.6893], ["O", 0.5685, 0.7317, 0.7131], ["O", 0.8677, 0.6181, 0.7795], ["Ba", 0.8228, 0.9689, 0.7144], ["O", 0.8379, 0.7551, 0.7421], ["Nb", 0.5301, 0.901, 0.9442], ["Nb", 0.7709, 0.106, 0.776], ["O", 0.5259, 0.4863, 0.9609], ["O", 0.1893, 0.1406, 0.8626], ["O", 0.54, 0.0012, 0.5943]]}, "structure_after_r2scan": {"lattice_angstrom": [[9.567, 5.524, 0.0], [-9.567, 5.524, 0.0], [0.0, 0.0, 50.189]], "sites_fractional": [["Ga", 0.003, 0.4987, 0.5583], ["Ga", 0.1654, 0.8299, 0.5597], ["Ga", 0.9949, 0.9943, 0.5624], ["Ga", 0.1722, 0.3336, 0.5589], ["Ga", 0.3303, 0.665, 0.5587], ["Ga", 0.3335, 0.1657, 0.5635], ["Ga", 0.4968, 0.501, 0.5614], ["Ga", 0.6696, 0.8352, 0.5518], ["Ga", 0.5012, 0.9993, 0.5576], ["Ga", 0.6685, 0.3327, 0.5589], ["Ga", 0.8364, 0.6654, 0.5597], ["Ga", 0.8398, 0.1708, 0.5562], ["N", 0.1678, 0.6666, 0.5455], ["N", 0.3334, 0.9984, 0.5474], ["N", 0.1649, 0.1617, 0.5479], ["N", 0.3361, 0.5025, 0.5457], ["N", 0.499, 0.8307, 0.5459], ["N", 0.5008, 0.3357, 0.548], ["N", 0.6685, 0.6656, 0.5473], ["N", 0.8351, 0.0017, 0.545], ["N", 0.6679, 0.1662, 0.5452], ["N", 0.8345, 0.4989, 0.5462], ["N", 0.9997, 0.8323, 0.5468], ["N", 0.0072, 0.3361, 0.5454], ["Ga", 0.1666, 0.6671, 0.5072], ["Ga", 0.3324, 0.0004, 0.5082], ["Ga", 0.1666, 0.1654, 0.5088], ["Ga", 0.3336, 0.5001, 0.5074], ["Ga", 0.4979, 0.8328, 0.5065], ["Ga", 0.4991, 0.333, 0.5086], ["Ga", 0.6667, 0.6637, 0.5072], ["Ga", 0.8362, 0.002, 0.5063], ["Ga", 0.6667, 0.1671, 0.5069], ["Ga", 0.8335, 0.4997, 0.5075], ["Ga", 0.0002, 0.8338, 0.5081], ["Ga", 0.0023, 0.3349, 0.5069], ["N", 0.0, 0.5, 0.4945], ["N", 0.1667, 0.8333, 0.4945], ["N", 0.0, 0.0, 0.4945], ["N", 0.1667, 0.3333, 0.4945], ["N", 0.3333, 0.6667, 0.4945], ["N", 0.3333, 0.1667, 0.4945], ["N", 0.5, 0.5, 0.4945], ["N", 0.6667, 0.8333, 0.4945], ["N", 0.5, 0.0, 0.4945], ["N", 0.6667, 0.3333, 0.4945], ["N", 0.8333, 0.6667, 0.4945], ["N", 0.8333, 0.1667, 0.4945], ["Ga", 0.0, 0.5, 0.4555], ["Ga", 0.1667, 0.8333, 0.4555], ["Ga", 0.0, 0.0, 0.4555], ["Ga", 0.1667, 0.3333, 0.4555], ["Ga", 0.3333, 0.6667, 0.4555], ["Ga", 0.3333, 0.1667, 0.4555], ["Ga", 0.5, 0.5, 0.4555], ["Ga", 0.6667, 0.8333, 0.4555], ["Ga", 0.5, 0.0, 0.4555], ["Ga", 0.6667, 0.3333, 0.4555], ["Ga", 0.8333, 0.6667, 0.4555], ["Ga", 0.8333, 0.1667, 0.4555], ["N", 0.1667, 0.6667, 0.4428], ["N", 0.3333, 1.0, 0.4428], ["N", 0.1667, 0.1667, 0.4428], ["N", 0.3333, 0.5, 0.4428], ["N", 0.5, 0.8333, 0.4428], ["N", 0.5, 0.3333, 0.4428], ["N", 0.6667, 0.6667, 0.4428], ["N", 0.8333, 1.0, 0.4428], ["N", 0.6667, 0.1667, 0.4428], ["N", 0.8333, 0.5, 0.4428], ["N", 0.0, 0.8333, 0.4428], ["N", 1.0, 0.3333, 0.4428], ["Ga", 0.1667, 0.6667, 0.4038], ["Ga", 0.3333, 1.0, 0.4038], ["Ga", 0.1667, 0.1667, 0.4038], ["Ga", 0.3333, 0.5, 0.4038], ["Ga", 0.5, 0.8333, 0.4038], ["Ga", 0.5, 0.3333, 0.4038], ["Ga", 0.6667, 0.6667, 0.4038], ["Ga", 0.8333, 1.0, 0.4038], ["Ga", 0.6667, 0.1667, 0.4038], ["Ga", 0.8333, 0.5, 0.4038], ["Ga", 0.0, 0.8333, 0.4038], ["Ga", 1.0, 0.3333, 0.4038], ["N", 0.0, 0.5, 0.391], ["N", 0.1667, 0.8333, 0.391], ["N", 0.0, 0.0, 0.391], ["N", 0.1667, 0.3333, 0.391], ["N", 0.3333, 0.6667, 0.391], ["N", 0.3333, 0.1667, 0.391], ["N", 0.5, 0.5, 0.391], ["N", 0.6667, 0.8333, 0.391], ["N", 0.5, 0.0, 0.391], ["N", 0.6667, 0.3333, 0.391], ["N", 0.8333, 0.6667, 0.391], ["N", 0.8333, 0.1667, 0.391], ["Ga", 0.0, 0.5, 0.352], ["Ga", 0.1667, 0.8333, 0.352], ["Ga", 0.0, 0.0, 0.352], ["Ga", 0.1667, 0.3333, 0.352], ["Ga", 0.3333, 0.6667, 0.352], ["Ga", 0.3333, 0.1667, 0.352], ["Ga", 0.5, 0.5, 0.352], ["Ga", 0.6667, 0.8333, 0.352], ["Ga", 0.5, 0.0, 0.352], ["Ga", 0.6667, 0.3333, 0.352], ["Ga", 0.8333, 0.6667, 0.352], ["Ga", 0.8333, 0.1667, 0.352], ["N", 0.1667, 0.6667, 0.3393], ["N", 0.3333, 1.0, 0.3393], ["N", 0.1667, 0.1667, 0.3393], ["N", 0.3333, 0.5, 0.3393], ["N", 0.5, 0.8333, 0.3393], ["N", 0.5, 0.3333, 0.3393], ["N", 0.6667, 0.6667, 0.3393], ["N", 0.8333, 1.0, 0.3393], ["N", 0.6667, 0.1667, 0.3393], ["N", 0.8333, 0.5, 0.3393], ["N", 0.0, 0.8333, 0.3393], ["N", 1.0, 0.3333, 0.3393], ["H", 0.3333, 1.0, 0.319], ["H", 0.1667, 0.1667, 0.319], ["H", 0.3333, 0.5, 0.319], ["H", 0.5, 0.8333, 0.319], ["H", 0.6667, 0.6667, 0.319], ["H", 0.6667, 0.1667, 0.319], ["H", 0.8333, 0.5, 0.319], ["H", 0.0, 0.8333, 0.319], ["H", 1.0, 0.3333, 0.319], ["Ga", 0.0011, 0.5041, 0.9991], ["Ga", 0.1685, 0.8352, 0.0022], ["Ga", 0.9967, 0.0063, 0.0003], ["Ga", 0.1695, 0.3311, 0.997], ["Ga", 0.3374, 0.6699, 0.9982], ["Ga", 0.3296, 0.1638, 0.0016], ["Ga", 0.5056, 0.4967, 0.9957], ["Ga", 0.6631, 0.8329, 0.9988], ["Ga", 0.4949, 0.9994, 0.003], ["Ga", 0.6789, 0.3277, 0.0024], ["Ga", 0.8347, 0.6718, 0.9993], ["Ga", 0.8197, 0.1779, 0.0019], ["N", 0.1691, 0.6663, 0.0128], ["N", 0.33, 0.9995, 0.0145], ["N", 0.1654, 0.1686, 0.0135], ["N", 0.337, 0.4996, 0.0103], ["N", 0.4997, 0.8336, 0.0133], ["N", 0.5056, 0.33, 0.0113], ["N", 0.6673, 0.6678, 0.0113], ["N", 0.8277, 0.0064, 0.0114], ["N", 0.6548, 0.1578, 0.0176], ["N", 0.8368, 0.5068, 0.0126], ["N", 0.9996, 0.8384, 0.0125], ["N", 0.0022, 0.3365, 0.0111], ["Ga", 0.1678, 0.6661, 0.0515], ["Ga", 0.3333, 0.0003, 0.0527], ["Ga", 0.1662, 0.1675, 0.0518], ["Ga", 0.334, 0.4998, 0.05], ["Ga", 0.5, 0.8329, 0.0517], ["Ga", 0.5009, 0.3335, 0.0509], ["Ga", 0.6661, 0.6662, 0.0507], ["Ga", 0.8317, 0.0004, 0.0511], ["Ga", 0.6653, 0.1654, 0.0545], ["Ga", 0.8346, 0.5018, 0.0517], ["Ga", 0.9997, 0.834, 0.0516], ["Ga", 0.0018, 0.3344, 0.051], ["N", 0.0, 0.5, 0.0645], ["N", 0.1667, 0.8333, 0.0645], ["N", 0.0, 0.0, 0.0645], ["N", 0.1667, 0.3333, 0.0645], ["N", 0.3333, 0.6667, 0.0645], ["N", 0.3333, 0.1667, 0.0645], ["N", 0.5, 0.5, 0.0645], ["N", 0.6667, 0.8333, 0.0645], ["N", 0.5, 0.0, 0.0645], ["N", 0.6667, 0.3333, 0.0645], ["N", 0.8333, 0.6667, 0.0645], ["N", 0.8333, 0.1667, 0.0645], ["Ga", 0.0, 0.5, 0.1035], ["Ga", 0.1667, 0.8333, 0.1035], ["Ga", 0.0, 0.0, 0.1035], ["Ga", 0.1667, 0.3333, 0.1035], ["Ga", 0.3333, 0.6667, 0.1035], ["Ga", 0.3333, 0.1667, 0.1035], ["Ga", 0.5, 0.5, 0.1035], ["Ga", 0.6667, 0.8333, 0.1035], ["Ga", 0.5, 0.0, 0.1035], ["Ga", 0.6667, 0.3333, 0.1035], ["Ga", 0.8333, 0.6667, 0.1035], ["Ga", 0.8333, 0.1667, 0.1035], ["N", 0.1667, 0.6667, 0.1163], ["N", 0.3333, 1.0, 0.1163], ["N", 0.1667, 0.1667, 0.1163], ["N", 0.3333, 0.5, 0.1163], ["N", 0.5, 0.8333, 0.1163], ["N", 0.5, 0.3333, 0.1163], ["N", 0.6667, 0.6667, 0.1163], ["N", 0.8333, 1.0, 0.1163], ["N", 0.6667, 0.1667, 0.1163], ["N", 0.8333, 0.5, 0.1163], ["N", 0.0, 0.8333, 0.1163], ["N", 1.0, 0.3333, 0.1163], ["Ga", 0.1667, 0.6667, 0.1552], ["Ga", 0.3333, 1.0, 0.1552], ["Ga", 0.1667, 0.1667, 0.1552], ["Ga", 0.3333, 0.5, 0.1552], ["Ga", 0.5, 0.8333, 0.1552], ["Ga", 0.5, 0.3333, 0.1552], ["Ga", 0.6667, 0.6667, 0.1552], ["Ga", 0.8333, 1.0, 0.1552], ["Ga", 0.6667, 0.1667, 0.1552], ["Ga", 0.8333, 0.5, 0.1552], ["Ga", 0.0, 0.8333, 0.1552], ["Ga", 1.0, 0.3333, 0.1552], ["N", 0.0, 0.5, 0.168], ["N", 0.1667, 0.8333, 0.168], ["N", 0.0, 0.0, 0.168], ["N", 0.1667, 0.3333, 0.168], ["N", 0.3333, 0.6667, 0.168], ["N", 0.3333, 0.1667, 0.168], ["N", 0.5, 0.5, 0.168], ["N", 0.6667, 0.8333, 0.168], ["N", 0.5, 0.0, 0.168], ["N", 0.6667, 0.3333, 0.168], ["N", 0.8333, 0.6667, 0.168], ["N", 0.8333, 0.1667, 0.168], ["Ga", 0.0, 0.5, 0.207], ["Ga", 0.1667, 0.8333, 0.207], ["Ga", 0.0, 0.0, 0.207], ["Ga", 0.1667, 0.3333, 0.207], ["Ga", 0.3333, 0.6667, 0.207], ["Ga", 0.3333, 0.1667, 0.207], ["Ga", 0.5, 0.5, 0.207], ["Ga", 0.6667, 0.8333, 0.207], ["Ga", 0.5, 0.0, 0.207], ["Ga", 0.6667, 0.3333, 0.207], ["Ga", 0.8333, 0.6667, 0.207], ["Ga", 0.8333, 0.1667, 0.207], ["N", 0.1667, 0.6667, 0.2197], ["N", 0.3333, 1.0, 0.2197], ["N", 0.1667, 0.1667, 0.2197], ["N", 0.3333, 0.5, 0.2197], ["N", 0.5, 0.8333, 0.2197], ["N", 0.5, 0.3333, 0.2197], ["N", 0.6667, 0.6667, 0.2197], ["N", 0.8333, 1.0, 0.2197], ["N", 0.6667, 0.1667, 0.2197], ["N", 0.8333, 0.5, 0.2197], ["N", 0.0, 0.8333, 0.2197], ["N", 1.0, 0.3333, 0.2197], ["H", 0.3333, 1.0, 0.2401], ["H", 0.1667, 0.1667, 0.2401], ["H", 0.3333, 0.5, 0.2401], ["H", 0.5, 0.8333, 0.2401], ["H", 0.6667, 0.6667, 0.2401], ["H", 0.6667, 0.1667, 0.2401], ["H", 0.8333, 0.5, 0.2401], ["H", 0.0, 0.8333, 0.2401], ["H", 1.0, 0.3333, 0.2401], ["Ba", 0.5468, 0.1567, 0.7309], ["O", 0.6808, 0.3089, 0.5953], ["O", 0.6288, 0.6138, 0.7938], ["O", 0.9317, 0.6248, 0.7037], ["O", 0.2208, 0.3543, 0.8828], ["Ba", 0.545, 0.3779, 0.6307], ["O", 0.4489, 0.3601, 0.8593], ["O", 0.0158, 0.5436, 0.9617], ["O", 0.1791, 0.8275, 0.9654], ["Nb", 0.6865, 0.1499, 0.61], ["O", 0.9359, 0.169, 0.7846], ["O", 0.7208, 0.599, 0.6581], ["O", 0.9063, 0.8572, 0.6736], ["O", 0.8713, 0.6948, 0.9614], ["Nb", 0.9007, 0.688, 0.6698], ["O", 0.3696, 0.7067, 0.9623], ["O", 0.2983, 0.2118, 0.6588], ["O", 0.2419, 0.5237, 0.8182], ["O", 0.5909, 0.1676, 0.6415], ["O", 0.4169, 0.1494, 0.805], ["O", 0.6049, 0.8734, 0.6737], ["O", 0.2054, 0.3599, 0.595], ["O", 0.7538, 0.0713, 0.6376], ["Ba", 0.2527, 0.8437, 0.8795], ["O", 0.0655, 0.2747, 0.8411], ["O", 0.7769, 0.3805, 0.9097], ["O", 0.0318, 0.1354, 0.9129], ["O", 0.8446, 0.0154, 0.8702], ["Nb", 0.8655, 0.5584, 0.7415], ["Ba", 0.4916, 0.4925, 0.7412], ["Nb", 0.4571, 0.6764, 0.683], ["Nb", 0.2274, 0.4864, 0.855], ["O", 0.4956, 0.0163, 0.9659], ["Ba", 0.9249, 0.2724, 0.9395], ["O", 0.5569, 0.9466, 0.7911], ["Nb", 0.921, 0.477, 0.886], ["O", 0.1651, 0.3088, 0.9603], ["O", 0.1805, 0.4528, 0.642], ["Ba", 0.9671, 0.4082, 0.7979], ["O", 0.6832, 0.4272, 0.7345], ["Ba", 0.3564, 0.508, 0.9304], ["O", 0.9379, 0.9648, 0.5965], ["Ba", 0.3001, 0.9861, 0.634], ["O", 0.0983, 0.9318, 0.9262], ["O", 0.8539, 0.1873, 0.5925], ["Ba", 0.5003, 0.7332, 0.8177], ["O", 0.4675, 0.0265, 0.6857], ["Ba", 0.0428, 0.4484, 0.6877], ["O", 0.7611, 0.1988, 0.6913], ["Ba", 0.8226, 0.8748, 0.923], ["Nb", 0.3221, 0.2228, 0.8802], ["O", 0.4061, 0.1152, 0.8871], ["O", 0.1215, 0.562, 0.8695], ["O", 0.3404, 0.2315, 0.7213], ["O", 0.4325, 0.8402, 0.9128], ["Ba", 0.6411, 0.0848, 0.8803], ["Nb", 0.3169, 0.5261, 0.6164], ["Nb", 0.029, 0.7043, 0.946], ["Nb", 0.8133, 0.7453, 0.782], ["O", 0.293, 0.1317, 0.9656], ["O", 0.6972, 0.2027, 0.7834], ["Ba", 0.0406, 0.1695, 0.6292], ["Nb", 0.5337, 0.0815, 0.8137], ["O", 0.7559, 0.8828, 0.7748], ["O", 0.3543, 0.4622, 0.6936], ["O", 0.7228, 0.0636, 0.7388], ["O", 0.9771, 0.4818, 0.745], ["O", 0.7676, 0.2794, 0.9746], ["O", 0.0188, 0.6513, 0.9086], ["Nb", 0.262, 0.2659, 0.6913], ["O", 0.9321, 0.2983, 0.8854], ["O", 0.6467, 0.8264, 0.9619], ["O", 0.6715, 0.2133, 0.8355], ["O", 0.4524, 0.9415, 0.8404], ["O", 0.8333, 0.6418, 0.597], ["O", 0.1426, 0.7989, 0.5958], ["O", 0.4606, 0.6174, 0.6455], ["Nb", 0.154, 0.109, 0.941], ["O", 0.9484, 0.8461, 0.8062], ["Nb", 0.0099, 0.1768, 0.8747], ["O", 0.3449, 0.1637, 0.5989], ["Ba", 0.7242, 0.8024, 0.6281], ["O", 0.4034, 0.6211, 0.8635], ["O", 0.4909, 0.5315, 0.5975], ["Nb", 0.986, 0.6408, 0.6139], ["O", 0.8452, 0.5093, 0.8576], ["O", 0.3251, 0.6696, 0.5959], ["O", 0.0094, 0.5093, 0.5947], ["O", 0.0489, 0.7882, 0.643], ["Ba", 0.6364, 0.425, 0.8241], ["Ba", 0.5458, 0.268, 0.9402], ["O", 0.3185, 0.252, 0.9187], ["Nb", 0.6322, 0.0657, 0.6702], ["O", 0.6947, 0.0269, 0.9286], ["Ba", 0.1142, 0.1072, 0.81], ["O", 0.9235, 0.5356, 0.6468], ["O", 0.9895, 0.0248, 0.9638], ["O", 0.0747, 0.2062, 0.6926], ["O", 0.3052, 0.6854, 0.69], ["O", 0.5655, 0.6968, 0.7135], ["O", 0.849, 0.5748, 0.7806], ["Ba", 0.8179, 0.9239, 0.714], ["O", 0.8662, 0.7465, 0.7451], ["Nb", 0.5222, 0.8893, 0.9453], ["Nb", 0.7484, 0.0623, 0.774], ["O", 0.5204, 0.4728, 0.9605], ["O", 0.1482, 0.1001, 0.863], ["O", 0.5375, 0.9954, 0.594]]}, "definitions": "The barrier for holes is the channel's valence edge less the insulator's, and that for electrons is the insulator's conduction edge less the channel's. By our own rule, the glass's valence edge passes over one filled level for every 20 anions, which in oxides usually puts it 0.2 to 0.7 eV under the highest, and with nitrogen can put it further. Its conduction edge passes over up to as many empty levels that are spread over fewer than ten atoms.", "run_times": ["r²SCAN and HSE06 on the channel's crystal (4 atoms): 11 s on 16 vCPUs (Intel Xeon).", "melt, quench and vibrations of the glass with PET-MAD, 6 runs (99 atoms): 798 to 854 s each on 4 vCPUs (Intel Xeon).", "r²SCAN relaxation of the glass in the DFT code, 6 runs (99 atoms): 223 to 565 s each on 16 vCPUs (AMD EPYC, Intel Xeon).", "levels of the glass in the DFT code, once with HSE06 and twice with dielectric-dependent PBE0, 6 runs (99 atoms): 381 to 558 s each on 16 vCPUs (AMD EPYC, Intel Xeon).", "melt and quench of the insulator on the channel with PET-MAD, 10 runs (276 atoms): 1,013 to 7,109 s each on 16 vCPUs (AMD EPYC).", "r²SCAN relaxation of the stack in the DFT code, 10 runs (366 atoms): 547 to 914 s each on 16 vCPUs (AMD EPYC)."]}